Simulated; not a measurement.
{"formula": "BaCu2Sn", "space_group": "P6_3/mmc", "property": "Bader charges", "method": {"name": "r²SCAN, with Bader's analysis of the density", "program": "our DFT code", "known_error": "In our tests on over 100 crystals, our DFT code's and VASP's mean charges of an element differed by 0.01 e in the median, and by about 0.3 e at most, in perchlorates, where our DFT code's match a calculation with all the electrons."}, "notes": ["A Bader charge is not an oxidation state: in a salt it's usually smaller, and in an alloy it also counts how the atoms share the space.", "Our own script averages the atoms' charges, and gives any maximum of the density on a bond between two like atoms of a non-metal or metalloid to those atoms.", "Electrons between the atoms, as in an electride, count as an atom's unless the density has a maximum there.", "The values leave out spin–orbit coupling."], "values": {"mean_charges_e": {"Ba": 1.21, "Cu": -0.35, "Sn": -0.52}, "mean_basin_volumes_Å3": {"Ba": 30.7, "Cu": 19.0, "Sn": 30.8}}, "structure": {"cell": {"a": 4.498, "c": 11.341}, "sites": [["Ba", "2c", "1/3", "2/3", 0.25], ["Cu", "4f", "1/3", "2/3", 0.5315], ["Sn", "2a", 0, 0, 0]], "relaxed_in": "r²SCAN", "starting_structure": "a calculated one from the Alexandria database"}, "ground_state": {"method": "r²SCAN", "program": "our DFT code", "energy_above_hull_meV_per_atom": 138, "magnetic_order": "none"}, "run_times": {"this_property": ["Our DFT code, r²SCAN single point with Bader charges (8 atoms, 605 k-points): 32 s on 4 vCPUs (Intel Xeon)."]}}